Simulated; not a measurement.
{"formula": "YN", "space_group": "Fm-3m", "property": "relaxed structure and ground state", "method": {"name": "revPBE+D3", "program": "dft", "in_general": "The crystal is relaxed with density functional theory in a plane-wave PAW code, using revPBE+D3, with spin. That is revPBE, a GGA functional, with the D3(BJ) correction for dispersion forces. DFT starts from a learned potential's guess (PET-MAD or PET-OMat) where that lies near the starting structure, and from the starting structure too where the guess goes far. A few collinear magnetic orders are tried wherever a moment survives, and the relaxation keeps the starting symmetry unless such an order lowers it. All this is at 0 K, for perfectly ordered crystals, without zero-point energy, spin–orbit coupling or a Hubbard U."}, "values": {"volume_Å3_per_atom": 14.35, "density_g_per_cm3": 5.95, "formation_energy_eV_per_atom": -1.844, "band_gap_eV": 0.19, "least_direct_gap_eV": 0.57, "magnetic_order": "none"}, "structure": {"cell": {"a": 4.86}, "sites": [["Y", "4a", 0, 0, 0], ["N", "4b", 0.5, 0.5, 0.5]], "relaxed_in": "revPBE+D3", "starting_structure": "a measured one from the Crystallography Open Database", "before_relaxation": {"space_group": "Fm-3m", "cell": {"a": 4.894}, "sites": [["Y", "4a", 0, 0, 0], ["N", "4b", 0.5, 0.5, 0.5]]}}, "measured": ["Measured at an unlisted temperature: a = 4.894 Å (High Temperatures-High Pressures 22, 453, 1990; COD 1538753). The relaxed volume is 2.1% smaller."], "notes_on_the_results": {"notes": ["Relaxed YN: space group Fm-3m, 2 atoms in the primitive cell, 14.35 Å³ per atom, 5.95 g/cm³", "Neighbours: Y has 6 N at 2.43 Å and 12 Y at 3.44 Å [YN₆ octahedron]. N has 6 Y at 2.43 Å.", "Formation energy: −1.844 eV per atom, from hcp Y (space group P6_3/mmc) and N₂ molecules.", "Magnetism: no moments survive from a start with parallel spins.", "Band gap (revPBE+D3): 0.19 eV, indirect, from Γ to X. The least direct gap is 0.57 eV, at X."]}, "run_times": {"this_calculation": ["revPBE+D3 single point, 5 runs (2 atoms): from 1 s (7×7×7 k-mesh, spin-polarised) to 1 s (7×7×7 k-mesh, light settings) on 4 vCPUs (AMD EPYC), summing to 5 s.", "revPBE+D3 relaxation (2 atoms, 9×9×9 k-mesh, 5 steps): 2 s on 4 vCPUs (AMD EPYC).", "revPBE+D3 single point with band energies, 2 runs (2 atoms, 9×9×9 k-mesh): 1 s (bands at 146 k-points) and 1 s (bands at 5 k-points) on 4 vCPUs (AMD EPYC).", "s-dftd3, D3 dispersion energies at several volumes (2 atoms): 1 s on 4 vCPUs (AMD EPYC).", "Together these used 40 vCPU-seconds."]}}